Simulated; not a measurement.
{"formula": "GePN3", "space_group": "P2_1", "property": "relaxed structure and formation energy", "method": {"name": "r²SCAN", "program": "dft", "known_error": "On compounds other than oxides and halides in our tests, it missed measured formation enthalpies by 0.06 eV per atom and volumes by 1.6% on average. Its competing phases and elements may have used any of our builds. Put on one zero, their energies agreed within 0.13 meV per atom in nine of ten, but about one magnetic run in fifty ended in another state."}, "notes": ["A learned potential took the relaxation's first steps, and DFT finished it. No distortion of lower symmetry was looked for, except any that an order of spins or orbitals brings, so the crystal may be unstable against one.", "The hull is built from a list of measured and predicted phases of these elements, in the same method. Most of those were relaxed by a learned potential and then loosely by DFT, which in a few left the potential's cell as it was.", "A label such as N1 counts that element's sites, in the structure's order.", "Our list of phases has no other structure of this formula, so none was compared.", "The gap in r²SCAN is typically 20 to 30% too narrow, by our tests."], "values": {"formation_energy_eV_per_atom": -0.277, "energy_above_hull_meV_per_atom": 24, "cohesive_energy_eV_per_atom": 4.6, "band_gap_eV": 4.43, "gap_is_direct": false, "least_direct_gap_eV": 4.57, "density_g_per_cm3": 4.05, "volume_Å3_per_atom": 11.95, "magnetic_order": "none", "dimensions_of_bonding": 3, "is_polar": true, "nearest_neighbours_Å": {"P–N": 1.55, "Ge–N": 1.74}, "neighbours": {"Ge": "4 N at 1.74 to 1.90 Å [GeN₄ tetrahedron, angles 101 to 123°]", "P": "4 N at 1.55 to 1.69 Å", "N1": "1 P at 1.65 Å and 2 Ge at 1.84 and 1.86 Å", "N2": "1 P at 1.55 Å and 1 Ge at 1.74 Å (P–N–Ge 135°)", "N3": "2 P at 1.68 and 1.69 Å (122° apart) and 1 Ge at 1.90 Å"}, "shortest_distances_of_other_pairs_Å": {"Ge–Ge": 3.13}, "lowest_mixture_of_other_formulas": [{"formula": "P3N5", "space_group": "C2/c", "share_of_atoms": 0.533, "formation_energy_eV_per_atom": -0.421, "structure_is_from": "the Materials Project"}, {"formula": "Ge3N4", "space_group": "P6_3/m", "share_of_atoms": 0.467, "formation_energy_eV_per_atom": -0.164, "structure_is_from": "the Materials Project"}], "energy_above_that_mixture_meV_per_atom": 24}, "structure": {"cell": {"a": 5.356, "b": 4.762, "c": 5.384, "beta": 119.51}, "sites": [["Ge", "2a", 0.1813, 0, 0.1927], ["P", "2a", 0.4927, 0.511, 0.1578], ["N", "2a", 0.1746, 0.633, 0.0823], ["N", "2a", 0.2664, 0.0923, 0.5392], ["N", "2a", 0.4295, 0.1683, 0.0763]], "relaxed_in": "r²SCAN", "before_relaxation": {"source": "a calculated one, made by putting other elements into a structure from the Materials Project or the Crystallography Open Database and relaxing it with the learned potential PET-OMat", "space_group": "P2_1", "cell": {"a": 5.423, "b": 4.802, "c": 5.445, "beta": 119.81}, "sites": [["Ge", "2a", 0.1831, 0, 0.1927], ["P", "2a", 0.4913, 0.5115, 0.1562], ["N", "2a", 0.1744, 0.6333, 0.0792], ["N", "2a", 0.2702, 0.0905, 0.5392], ["N", "2a", 0.4276, 0.17, 0.0727]]}}, "notes_on_the_results": {"notes": ["Through its 4 N, Ge shares corners with 2 Ge (Ge–N–Ge 115°) and 5 P. Through its 4 N, P shares corners with 5 Ge and 2 P (P–N–P 122°).", "The formation energy is relative to diamond Ge, black P (measured enthalpies usually start from red P or else from white P, which lies higher) and N₂ molecules.", "No moments survive from a start with parallel spins.", "The band gap is indirect, from a point near k = (0, 0.38, 0) to Γ. The least direct gap lies at a point near k = (0.1, 0.44, −0.15). Here k is in the reciprocal axes of the conventional cell."]}, "run_times": {"relaxation_and_ground_state": ["r²SCAN single point, 2 runs (10 atoms): 14 s (96 k-points, spin-polarised) and 20 s (300 k-points) on 4 vCPUs (AMD EPYC).", "r²SCAN relaxation (10 atoms, 96 k-points, 6 steps): 15 s on 4 vCPUs (AMD EPYC).", "r²SCAN single point with band energies (10 atoms, 96 k-points, bands at 181 k-points): 10 s on 16 vCPUs (AMD EPYC).", "r²SCAN single point with band energies, 3 runs (10 atoms, 96 k-points): from 9 s (bands at 8 k-points) to 12 s (bands at 56 k-points) on 4 vCPUs (AMD EPYC), summing to 32 s.", "Together these used 8.1 vCPU-minutes."]}}